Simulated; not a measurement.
{"formula": "YScSi4CN6", "space_group": "P6_3mc", "property": "electronic permittivity and Born charges", "method": {"name": "HSE06 perturbation theory, with the ions held, on the structure from r²SCAN", "program": "dft", "known_error": "In our tests of HSE06 on 19 crystals without moments, the electronic permittivity was typically 2% from the measured one, and at worst 35% too low."}, "notes": ["The indices and the reflectance, at normal incidence, hold well below the gap and above the vibrations, and the polarisability is by Clausius and Mossotti's relation. A single permittivity is a mean over directions, and the single index and the reflectance follow from the mean electronic permittivity. The principal indices are listed lowest first, and the birefringence is their spread.", "Tensors have x along a and y in the plane of a and b, and a Born tensor is that of the atom at its site's listed position, with a row for each direction of the field. An element's sites are numbered in the structure's order.", "The remaining notes are on the crystal's structure and ground state.", "The gap in r²SCAN is typically 20 to 30% too narrow, by our tests."], "caution": "Some of these results are doubtful; see the notes after them.", "values": {"electronic_permittivity": 5.31, "refractive_index": 2.31, "principal_refractive_indices": [2.264, 2.325, 2.325], "birefringence": 0.061, "reflectance_below_the_gap": 0.156, "electronic_polarisability_Å3_per_formula_unit": 20.6, "electronic_permittivity_tensor": [[5.41, 0, 0], [0, 5.41, 0], [0, 0, 5.13]], "born_charges_e": [{"site": "Y", "mean": 4.03, "tensor": [[4.36, 0, 0], [0, 4.36, 0], [0, 0, 3.36]]}, {"site": "Sc", "mean": 3.85, "tensor": [[3.61, 0, 0], [0, 3.61, 0], [0, 0, 4.32]]}, {"site": "Si1", "mean": 3.15, "tensor": [[2.92, 0, 0], [0, 2.92, 0], [0, 0, 3.61]]}, {"site": "Si2", "mean": 2.97, "tensor": [[3.09, 0.07, -0.08], [0.07, 3.17, 0.04], [0.03, -0.01, 2.66]]}, {"site": "C", "mean": -2.48, "tensor": [[-2.4, 0, 0], [0, -2.4, 0], [0, 0, -2.63]]}, {"site": "N1", "mean": -2.98, "tensor": [[-3.1, 0.38, 0.06], [0.38, -2.67, -0.03], [0.11, -0.06, -3.17]]}, {"site": "N2", "mean": -2.84, "tensor": [[-3.0, -0.14, -0.27], [-0.14, -3.15, 0.16], [-0.23, 0.13, -2.38]]}]}, "structure": {"cell": {"a": 5.858, "c": 9.842}, "sites": [["Y", "2b", "1/3", "2/3", 0], ["Sc", "2b", "1/3", "2/3", 0.3353], ["Si", "2a", 0, 0, 0.3983], ["Si", "6c", 0.1692, 0.8308, 0.6388], ["C", "2a", 0, 0, 0.2106], ["N", "6c", 0.1587, 0.8413, 0.4619], ["N", "6c", 0.4979, 0.5021, 0.6849]], "relaxed_in": "r²SCAN", "starting_structure": "a calculated one from the Open Quantum Materials Database"}, "ground_state": {"method": "r²SCAN", "program": "dft", "energy_above_hull_meV_per_atom": 36, "magnetic_order": "none"}, "notes_on_the_results": {"notes": ["The structure's stability wasn't tested in HSE06. In r²SCAN a vibration at Γ is imaginary, at 182i cm⁻¹."]}, "run_times": {"this_property": ["HSE06 single point (26 atoms, 18 k-points): 14 s on 16 vCPUs (Intel Xeon).", "HSE06 DFPT permittivity and Born charges with their ground state (26 atoms, 18 k-points, further k-points of its own for the field's response): 83 s on 16 vCPUs (AMD EPYC).", "Together these used 26 vCPU-minutes."]}}